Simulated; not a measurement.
{"formula": "La4Sb3Te", "space_group": "P2/c", "property": "Mössbauer parameters", "of": {"nucleus": "121Sb"}, "method": {"name": "r²SCAN+rVV10", "program": "dft", "known_error": "In our tests its isomer shifts missed 16 measured ones by 0.5 mm/s on average, and its quadrupole couplings missed 83 measured ones of various elements, three of them Sb's, by 10% in the median."}, "notes": ["The parameters are for atoms at rest. Velocities are for the γ ray of 37.13 keV. The coupling is eQVzz, for the ground level's tabulated quadrupole moment Q of −543 mb (Stone, IAEA, INDC(NDS)-0833, 2021). A site's number counts its element's sites in the structure's order.", "The isomer shift is against InSb, from the density at the nucleus by a straight line that is fitted to the measured shifts of 16 sites. In our tests that line put InSb itself at +0.47 mm/s, and not at zero. How well it ranks similar crystals hasn't been tested.", "Spin–orbit coupling is left out, which can move the gradients at and beside Sb and Te. In our tests it moved some heavy elements' by next to nothing, and Bi's in Bi₂Se₃ by over half."], "caution": "Some of these results are doubtful; see the notes after them.", "values": {"sites": {"Sb1": {"isomer_shift_mm_per_s": 1.13, "quadrupole_coupling_mm_per_s": 1.17, "Vzz_1e21_V_per_m2": -2.66, "asymmetry": 0.62, "Vzz_axis": "towards a neighbouring La"}, "Sb2": {"isomer_shift_mm_per_s": 1.14, "quadrupole_coupling_mm_per_s": -1.06, "Vzz_1e21_V_per_m2": 2.42, "asymmetry": 0.02, "Vzz_axis": "towards a neighbouring La"}, "Sb3": {"isomer_shift_mm_per_s": 1.11, "quadrupole_coupling_mm_per_s": 0.44, "Vzz_1e21_V_per_m2": -1.0, "asymmetry": 0.73, "Vzz_axis": "at 53° to its shortest bond (to La)"}}, "mean_isomer_shift_mm_per_s": 1.13}, "structure": {"cell": {"a": 7.976, "b": 9.215, "c": 7.976, "beta": 109.44}, "sites": [["La", "4g", 0.2438, 0.1285, 0.0004], ["La", "4g", 0.2478, 0.3783, 0.497], ["Sb", "2e", 0, 0.124, 0.25], ["Sb", "2e", 0, 0.6259, 0.25], ["Sb", "2f", 0.5, 0.3739, 0.25], ["Te", "2f", 0.5, 0.8759, 0.25]], "relaxed_in": "r²SCAN+rVV10", "starting_structure": "a guess, made by putting other elements into another crystal's structure, and relaxing or resizing it with learned potentials"}, "ground_state": {"method": "r²SCAN+rVV10", "program": "dft", "energy_above_hull_meV_per_atom": 0, "magnetic_order": "none"}, "notes_on_the_results": {"notes": ["At Sb3, a coarser mesh of k-points changes the quadrupole coupling by 0.03 mm/s.", "By Löwdin's projections, Sb1's valence shell holds 1.54 s and 3.91 p electrons, of which the p orbital along the axis of Vzz holds 1.31 electrons, and the two across it 1.30 each on average; Sb2's valence shell holds 1.53 s and 3.90 p electrons, of which the p orbital along the axis of Vzz holds 1.30 electrons, and the two across it 1.30 each on average; Sb3's valence shell holds 1.54 s and 3.92 p electrons, of which the p orbital along the axis of Vzz holds 1.30 electrons, and the two across it 1.31 each on average. These counts move charge from anions to cations, so they compare only between sites with like neighbours, and to about 0.03 electron. In our tests an imbalance of under 0.2 electron followed the gradient poorly. In a few test crystals an s electron was worth about −19 mm/s of shift, and a p electron +1."]}, "run_times": {"this_property": ["r²SCAN+rVV10 single point with electric field gradients, 2 runs (16 atoms): 31 s (180 k-points) and 66 s (384 k-points) on 16 vCPUs (Intel Xeon).", "r²SCAN+rVV10 single point (16 atoms, 180 k-points): 56 s on 16 vCPUs (Intel Xeon).", "Together these used 41 vCPU-minutes."]}}